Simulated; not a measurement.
{"material": "amorphous SiO₂/largely crystalline HfO₂ with an oxide layer of 75% Ce and 25% Tc", "family": "dipole layers between amorphous silica and largely crystalline hafnia", "design": {"dopant": "Ce", "codopant": "Tc", "share": 25}, "added_cations_1e14_per_cm2": {"Ce": 5.44, "Tc": 1.81}, "method": "Learned potentials made this structure. NEP89 quenched the two films, and PET-MAD relaxed them, and then, with every mass set to 25 u, melted the middle of the stack at 5000 K, held it at 3200 K for 4.5 ps, cooled it to 1400 K in 9 ps and then to 100 K, and relaxed it. r²SCAN at 500 eV (PAW, Γ point, dipole correction) then relaxed it for up to 12 steps, towards 0.12 eV/Å. Atoms tagged 0 stayed where the potentials put them, and those tagged 2 moved as one body. The undoped stacks' and crystalline oxides' values were calculated beforehand in the DFT code, with the same PAW files. A threshold shift is the vacuum step of a blank, which is the same stack with a layer of HfO₂, less this stack's. In trials with Tc alone, no chain of bonds joined the silica to the hafnia in 8 of 11 cells. The shift of such a cell is that of two separate faces with the oxide between them, and not of a bonded gate stack.", "check_against_measurements": "This method missed its check: for six elements, differences between mean shifts were 0.32 V off, where 0.25 was allowed and predicting no change gives 0.44. That supports a large change's direction, and not its size. The other quantities are unchecked. No measured shift was compared for Ce. No measured shift was compared for Tc.", "limits": "There is no silicon channel, gate metal or fixed charge, and the layer was put at the interface by hand. The potentials have no explicit long-range electrostatics. PET-MAD's energies favour large dipoles more than r²SCAN's do, so it probably exaggerates differences between layers. The slab's free faces can set its gap. The melt's height is fixed by an assumed volume for each oxide, which the added thickness mostly repeats.", "note": "This is one small glass. Its step scatters from glass to glass by 0.6 to 1.2 V, depending on the layer, so only the mean of many is a prediction. A state's shares are as the DFT code divides it among the atoms, and another division would give other shares.", "zero_of_the_shifts": "The blank only adds HfO₂ to HfO₂, which should shift nothing, yet its vacuum step lies 0.26 ± 0.05 V from that of the stack with no layer, for an unknown cause. So the zero of these shifts is unsure by about that much, and those from the blank were mostly more negative than the measured ones.", "threshold_shift_of_all_cells_V": {"mean": -0.52, "standard_error": 0.061, "cells": 114, "mean_from_the_stack_with_no_layer": -0.253}, "r2SCAN": {"vacuum_step_hafnia_less_silica_eV": -0.412, "slab_gap_eV": 0.808, "highest_filled_state_shares": {"O": 0.95, "Si": 0.0, "Hf": 0.05, "Ce": 0.0, "Tc": 0.0}, "lowest_empty_state_shares": {"O": 0.07, "Si": 0.0, "Hf": 0.0, "Ce": 0.88, "Tc": 0.04}, "threshold_shift_V": -1.442, "largest_force_left_eV_per_angstrom": 0.085, "dopants": {"Ce": {"effective_coordination_number": 5.53, "oxygen_bond_angstrom": 2.255, "share_of_its_oxygens_on_Si": 0.29, "share_of_its_oxygens_on_Hf": 0.57}, "Tc": {"effective_coordination_number": 4.29, "oxygen_bond_angstrom": 1.751, "share_of_its_oxygens_on_Si": 0.0, "share_of_its_oxygens_on_Hf": 0.33}}, "Si_O_Si_bridges": 40, "oxygens_on_one_Si": 16, "O_O_bonds": 0}, "structure_from_the_learned_potentials": {"cell_angstrom": [10.5, 10.5, 30.0], "elements": "O O O O O O O O O O Si O O Si O Si O Si Si Si O O Si O Si Si O O O O O O O O O Si Si Si Si O O O O Si Si Si Si O O O O O O Si O Si Si Si O Si Si O O O Si O O O O O O O Hf O O Hf O O O Hf Hf O Hf O Hf Hf Hf Hf O Hf O O Hf O O O Hf Hf Hf O O O O O O O O O O O O Hf Hf O Hf Hf O O O Hf O O Hf O O O O O Hf O O O O O O Hf O O Hf O O O O Hf Ce Ce O O O Tc Ce O O O O O O O O O O O Ce O O Tc O O O Ce Ce", "tags": "000000101001100110010111001110000001011111110011010100101011101010111111111211222211112211212122112222211112221211221211111121212122122122112222111111111111111111111111111", "positions_angstrom": [[5.554, 1.892, 6.166], [6.562, 4.452, 5.658], [10.26, 9.547, 7.604], [0.335, 1.472, 8.722], [4.855, 10.169, 7.531], [3.696, 0.195, 5.19], [9.662, 2.452, 10.915], [0.95, 10.071, 5.277], [5.494, 10.222, 16.825], [6.982, 8.707, 7.632], [5.445, 3.518, 6.461], [0.458, 5.604, 14.477], [4.828, 1.294, 10.576], [2.313, 3.588, 6.094], [0.058, 5.784, 7.869], [3.539, 6.969, 9.423], [3.623, 7.041, 14.07], [0.138, 5.9, 6.255], [1.889, 1.726, 8.326], [4.908, 8.383, 20.178], [4.656, 7.613, 8.436], [2.393, 6.156, 8.636], [6.22, 1.035, 17.365], [7.895, 3.382, 9.287], [2.177, 0.62, 5.65], [10.296, 10.442, 8.932], [3.493, 4.422, 14.372], [1.581, 8.199, 12.344], [5.37, 4.589, 12.438], [8.821, 9.131, 5.573], [3.919, 3.954, 6.003], [5.776, 3.847, 8.05], [0.394, 7.495, 5.905], [2.238, 0.575, 7.259], [6.264, 9.827, 5.39], [6.042, 0.315, 10.941], [7.304, 8.705, 6.018], [3.369, 1.594, 11.16], [0.907, 5.813, 9.226], [8.515, 4.259, 20.697], [8.776, 0.529, 9.261], [4.583, 7.434, 16.67], [2.878, 8.273, 10.201], [10.457, 3.767, 11.374], [7.601, 5.665, 6.101], [6.919, 4.729, 8.854], [8.396, 1.975, 10.011], [5.76, 10.134, 12.379], [7.612, 5.646, 7.723], [4.048, 5.858, 10.47], [9.173, 5.46, 5.654], [2.782, 1.199, 16.121], [2.057, 3.175, 7.642], [10.387, 9.056, 6.061], [0.548, 9.661, 10.152], [5.102, 0.3, 6.047], [5.418, 5.806, 11.361], [5.566, 8.991, 8.396], [0.732, 4.468, 10.125], [1.301, 8.342, 10.766], [4.33, 3.594, 13.208], [7.103, 7.134, 5.564], [5.484, 7.264, 12.028], [1.957, 2.213, 5.228], [10.301, 4.384, 13.674], [1.336, 4.87, 5.744], [5.954, 9.573, 9.858], [1.606, 8.237, 16.656], [6.553, 5.509, 10.204], [0.496, 7.065, 10.17], [2.573, 1.752, 9.768], [7.28, 1.338, 11.002], [9.056, 2.752, 16.404], [2.807, 0.424, 12.15], [1.085, 1.741, 21.217], [1.342, 7.136, 23.277], [2.945, 9.482, 14.556], [2.011, 3.497, 16.939], [8.341, 5.77, 24.753], [10.092, 4.471, 24.382], [4.844, 1.887, 23.28], [4.844, 5.767, 24.75], [10.054, 3.096, 20.291], [8.152, 4.524, 16.628], [3.794, 3.035, 15.973], [6.512, 5.153, 17.359], [6.59, 9.72, 24.379], [6.594, 4.474, 24.38], [8.12, 6.914, 21.069], [6.651, 0.138, 20.76], [6.59, 8.247, 22.988], [9.215, 7.693, 14.847], [1.341, 1.885, 23.282], [1.577, 7.06, 21.098], [1.34, 8.576, 24.802], [8.34, 0.518, 24.757], [8.354, 7.97, 19.375], [10.056, 0.056, 20.713], [10.09, 9.721, 24.38], [3.092, 2.997, 22.996], [10.092, 2.997, 22.994], [8.338, 8.577, 24.8], [4.845, 3.327, 24.807], [0.153, 1.455, 16.127], [4.855, 9.665, 21.207], [4.852, 6.987, 20.998], [1.384, 9.575, 20.895], [4.838, 0.518, 24.752], [10.092, 8.247, 22.99], [3.092, 8.248, 22.99], [2.472, 6.304, 18.84], [8.341, 7.135, 23.275], [2.766, 5.46, 20.651], [3.07, 2.12, 19.056], [4.841, 7.136, 23.276], [3.093, 4.471, 24.382], [1.204, 4.312, 20.127], [1.342, 5.766, 24.751], [1.97, 10.326, 18.346], [4.928, 2.827, 19.405], [10.29, 1.31, 19.16], [10.08, 9.07, 19.247], [1.378, 8.118, 19.337], [10.14, 3.407, 18.104], [8.342, 3.328, 24.807], [8.296, 9.523, 20.837], [10.089, 5.718, 22.795], [10.258, 6.73, 18.674], [8.342, 1.884, 23.282], [4.577, 4.466, 20.501], [1.341, 3.325, 24.81], [3.084, 0.469, 22.796], [6.556, 3.94, 18.948], [3.092, 5.72, 22.796], [10.087, 0.469, 22.797], [1.301, 1.692, 17.73], [4.841, 8.575, 24.803], [6.589, 0.469, 22.796], [6.895, 5.32, 20.619], [4.985, 1.733, 21.107], [1.338, 0.517, 24.754], [6.593, 5.719, 22.792], [6.594, 2.998, 22.993], [3.09, 9.722, 24.38], [2.948, 0.409, 20.518], [4.141, 8.853, 12.679], [3.592, 8.681, 19.255], [4.774, 2.408, 14.231], [0.336, 9.863, 14.114], [7.952, 8.696, 15.486], [3.418, 9.52, 16.811], [8.307, 10.254, 15.007], [6.345, 8.809, 19.516], [0.814, 3.33, 12.757], [3.404, 2.975, 12.014], [9.572, 4.848, 12.247], [7.033, 6.398, 18.814], [5.79, 5.624, 15.271], [2.497, 5.943, 16.109], [4.512, 4.673, 17.062], [6.296, 1.076, 19.016], [5.193, 2.301, 17.244], [1.486, 0.873, 14.13], [7.629, 1.478, 16.776], [9.455, 3.365, 14.571], [4.13, 6.186, 15.528], [8.505, 1.582, 21.129], [7.993, 8.494, 17.24], [6.458, 8.276, 14.792], [0.892, 5.251, 17.75], [1.126, 7.755, 14.576]]}, "structure_after_r2SCAN": {"cell_angstrom": [10.5, 10.5, 30.0], "elements": "O O O O O O O O O O Si O O Si O Si O Si Si Si O O Si O Si Si O O O O O O O O O Si Si Si Si O O O O Si Si Si Si O O O O O O Si O Si Si Si O Si Si O O O Si O O O O O O O Hf O O Hf O O O Hf Hf O Hf O Hf Hf Hf Hf O Hf O O Hf O O O Hf Hf Hf O O O O O O O O O O O O Hf Hf O Hf Hf O O O Hf O O Hf O O O O O Hf O O O O O O Hf O O Hf O O O O Hf Ce Ce O O O Tc Ce O O O O O O O O O O O Ce O O Tc O O O Ce Ce", "tags": "000000101001100110010111001110000001011111110011010100101011101010111111111211222211112211212122112222211112221211221211111121212122122122112222111111111111111111111111111", "positions_angstrom": [[5.554, 1.892, 6.166], [6.562, 4.452, 5.658], [10.26, 9.547, 7.604], [0.335, 1.472, 8.722], [4.855, 10.169, 7.531], [3.696, 0.195, 5.19], [9.698, 2.481, 10.903], [0.95, 10.071, 5.277], [5.185, 10.504, 16.477], [6.982, 8.707, 7.632], [5.445, 3.518, 6.461], [0.104, 5.686, 14.511], [4.882, 1.415, 10.573], [2.313, 3.588, 6.094], [0.058, 5.784, 7.869], [3.528, 6.985, 9.41], [3.463, 7.117, 13.788], [0.138, 5.9, 6.255], [1.889, 1.726, 8.326], [4.61, 8.587, 19.844], [4.656, 7.613, 8.436], [2.393, 6.196, 8.592], [5.95, 1.27, 17.072], [7.906, 3.397, 9.293], [2.177, 0.62, 5.65], [10.296, 10.442, 8.932], [3.337, 4.6, 14.16], [1.436, 8.28, 12.316], [5.362, 4.679, 12.387], [8.821, 9.131, 5.573], [3.919, 3.954, 6.003], [5.776, 3.847, 8.05], [0.394, 7.495, 5.905], [2.238, 0.575, 7.259], [6.264, 9.827, 5.39], [6.056, 0.382, 10.916], [7.304, 8.705, 6.018], [3.4, 1.678, 11.117], [0.928, 5.822, 9.197], [8.221, 4.476, 20.397], [8.783, 0.543, 9.258], [4.311, 7.742, 16.353], [2.855, 8.265, 10.218], [10.453, 3.838, 11.318], [7.601, 5.665, 6.101], [6.919, 4.729, 8.854], [8.422, 1.994, 10.006], [5.736, 10.23, 12.36], [7.612, 5.646, 7.723], [4.032, 5.855, 10.431], [9.173, 5.46, 5.654], [2.522, 1.406, 15.832], [2.057, 3.175, 7.642], [10.387, 9.056, 6.061], [0.544, 9.675, 10.142], [5.102, 0.3, 6.047], [5.412, 5.879, 11.3], [5.566, 8.991, 8.396], [0.802, 4.468, 10.089], [1.266, 8.345, 10.736], [4.232, 3.733, 13.074], [7.103, 7.134, 5.564], [5.452, 7.371, 11.894], [1.957, 2.213, 5.228], [10.055, 4.515, 13.564], [1.336, 4.87, 5.744], [5.92, 9.624, 9.853], [1.247, 8.385, 16.563], [6.559, 5.555, 10.173], [0.484, 7.064, 10.138], [2.6, 1.717, 9.734], [7.324, 1.356, 11.011], [8.791, 2.888, 16.108], [2.838, 0.52, 12.116], [0.786, 1.938, 20.868], [1.027, 7.348, 22.94], [2.693, 9.546, 14.466], [1.71, 3.721, 16.607], [8.026, 5.982, 24.415], [9.777, 4.683, 24.044], [4.529, 2.098, 22.943], [4.529, 5.979, 24.412], [9.744, 3.302, 19.991], [7.991, 4.691, 16.384], [3.525, 3.248, 15.753], [6.316, 5.257, 17.079], [6.275, 9.931, 24.042], [6.279, 4.686, 24.042], [7.804, 7.131, 20.725], [6.358, 0.331, 20.444], [6.275, 8.459, 22.65], [8.904, 7.878, 14.538], [1.026, 2.097, 22.944], [1.242, 7.267, 20.751], [1.025, 8.788, 24.465], [8.024, 0.73, 24.419], [8.042, 8.172, 19.033], [9.735, 0.248, 20.384], [9.774, 9.933, 24.043], [2.778, 3.208, 22.658], [9.777, 3.209, 22.656], [8.024, 8.788, 24.462], [4.53, 3.539, 24.469], [-0.07, 1.657, 15.81], [4.546, 9.861, 20.878], [4.553, 7.193, 20.652], [1.057, 9.772, 20.546], [4.523, 0.729, 24.414], [9.777, 8.458, 22.652], [2.776, 8.46, 22.652], [2.126, 6.488, 18.495], [8.026, 7.347, 22.937], [2.416, 5.673, 20.32], [2.811, 2.294, 18.667], [4.526, 7.347, 22.938], [2.778, 4.683, 24.045], [0.895, 4.494, 19.811], [1.027, 5.978, 24.413], [1.638, 10.544, 18.052], [4.619, 3.04, 19.134], [9.976, 1.503, 18.835], [9.749, 9.293, 18.884], [1.026, 8.319, 18.964], [9.899, 3.573, 17.786], [8.027, 3.54, 24.469], [7.985, 9.713, 20.505], [9.774, 5.93, 22.457], [9.893, 6.928, 18.359], [8.027, 2.096, 22.944], [4.213, 4.668, 20.174], [1.026, 3.536, 24.472], [2.769, 0.681, 22.458], [6.267, 4.126, 18.711], [2.777, 5.932, 22.458], [9.772, 0.68, 22.459], [1.005, 1.942, 17.478], [4.526, 8.787, 24.466], [6.274, 0.681, 22.458], [6.607, 5.541, 20.318], [4.66, 1.928, 20.789], [1.024, 0.728, 24.417], [6.278, 5.931, 22.455], [6.279, 3.21, 22.655], [2.775, 9.934, 24.043], [2.638, 0.588, 20.228], [4.14, 8.959, 12.656], [3.286, 8.889, 18.922], [4.614, 2.551, 14.106], [0.111, 9.96, 13.996], [7.646, 8.924, 15.117], [3.146, 9.768, 16.637], [8.007, 10.465, 14.588], [6.03, 9.005, 19.158], [0.71, 3.479, 12.78], [3.326, 3.116, 11.862], [9.523, 4.978, 12.057], [6.769, 6.585, 18.444], [5.642, 5.872, 15.111], [2.254, 6.22, 15.835], [4.207, 4.939, 16.766], [5.97, 1.264, 18.709], [5.01, 2.606, 16.949], [1.278, 0.977, 13.958], [7.39, 1.614, 16.506], [9.062, 3.469, 14.25], [3.94, 6.393, 15.331], [8.192, 1.783, 20.787], [7.688, 8.807, 16.866], [6.126, 8.5, 14.457], [0.545, 5.48, 17.37], [0.879, 7.896, 14.474]]}, "run_times": ["melt and quench of 2 cells with the learned potential PET-MAD, 64 runs (171 atoms): 2,659 to 7,281 s each on 4 vCPUs (AMD EPYC, Intel Xeon).", "r²SCAN relaxation, 127 runs (171 atoms): 703 to 15,956 s each on 16 vCPUs (AMD EPYC, Intel Xeon).", "HSE06 single point, 4 runs (171 atoms): 905 to 3,491 s each on 16 vCPUs (AMD EPYC, Intel Xeon).", "r²SCAN relaxation, with no result as it passed its time limit: 21,604 s on 16 vCPUs (AMD EPYC)."]}